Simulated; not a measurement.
{"material": "amorphous Ge₅S₈₁Te₁₄", "nominal_atomic_percent": {"Ge": 5.0, "S": 81.0, "Te": 14.0}, "how_its_cells_were_made": "A learned potential (a NEP) cooled 6 melts of about 100 atoms (starting temperature 1200 K) at 0.7 K/ps, under 0.3 GPa, and another, PET-MAD, annealed them. VASP, in r²SCAN+rVV10 without spin, then relaxed each glass's atoms and volume at 0 K. The melts were cooled under a load, which was chosen to bring six trial glasses near their measured densities. So fast a quench leaves more disorder than a real glass has, and the composition may really crystallise or unmix.", "cell": "Number 4 of 5. One cell's values scatter about the glass's.", "atoms_in_the_cell": {"Ge": 5, "S": 81, "Te": 14}, "structure": {"method": "A learned potential's quench, last relaxed in r²SCAN+rVV10 by our DFT code.", "cubic_cell_side_angstrom": 14.109, "positions_angstrom": {"Ge": [[12.69, 4.69, 2.05], [9.39, 5.16, 0.88], [6.29, 9.13, 11.54], [6.28, 3.68, 5.4], [6.18, 5.38, 2.46]], "S": [[6.74, 6.98, 12.08], [4.44, 0.68, 10.59], [2.07, 13.22, 7.3], [10.73, 9.9, 2.13], [12.44, 13.83, 4.57], [9.14, 1.67, 10.24], [8.74, 11.34, 7.37], [5.99, 5.77, 10.56], [6.21, 1.5, 11.09], [10.55, 4.56, 2.67], [9.91, 8.1, 2.5], [8.18, 4.87, 4.96], [7.68, 0.23, 10.21], [11.96, 8.32, 5.3], [2.09, 11.78, 12.38], [2.06, 10.08, 1.35], [12.78, 13.83, 6.56], [2.22, 3.74, 0.56], [10.15, 4.12, 13.16], [7.09, 1.69, 6.01], [6.21, 0.58, 2.96], [12.94, 2.02, 8.93], [12.77, 10.4, 13.77], [3.09, 6.49, 2.48], [12.43, 8.86, 7.24], [3.95, 1.42, 5.28], [1.89, 3.78, 6.85], [2.97, 2.79, 12.97], [9.23, 7.39, 0.62], [6.58, 9.68, 5.31], [9.78, 11.06, 5.58], [12.9, 1.85, 6.92], [3.31, 5.16, 6.47], [13.19, 4.58, 13.94], [12.73, 9.69, 1.57], [11.79, 1.11, 0.35], [4.15, 5.23, 11.13], [4.39, 9.51, 12.6], [0.85, 11.39, 10.73], [1.11, 6.77, 10.85], [1.36, 7.5, 8.91], [4.69, 3.74, 12.58], [0.87, 2.2, 9.47], [10.54, 0.42, 4.24], [4.95, 9.13, 6.21], [0.82, 8.32, 12.1], [7.46, 10.32, 0.33], [0.45, 12.97, 1.55], [5.17, 4.58, 7.17], [7.38, 4.22, 0.99], [9.4, 8.17, 9.38], [5.0, 3.86, 3.58], [13.83, 6.45, 2.82], [7.33, 6.51, 3.99], [1.45, 9.86, 6.69], [1.04, 0.71, 1.01], [8.14, 10.02, 12.5], [4.84, 13.94, 4.34], [2.39, 12.04, 1.64], [1.55, 9.25, 3.19], [8.6, 3.17, 8.94], [3.13, 8.08, 3.8], [1.09, 3.3, 3.74], [5.19, 1.26, 1.32], [11.81, 5.82, 10.08], [4.77, 6.7, 1.3], [6.83, 13.43, 13.41], [0.19, 13.24, 10.16], [6.37, 10.87, 3.75], [13.23, 2.9, 3.33], [4.06, 11.52, 12.0], [3.37, 7.63, 8.61], [7.89, 12.31, 0.65], [4.37, 1.01, 8.48], [4.94, 13.74, 0.08], [1.33, 4.08, 8.9], [4.14, 13.24, 7.77], [6.23, 9.6, 9.37], [13.63, 10.5, 7.23], [9.82, 12.61, 8.51], [1.02, 5.29, 14.05]], "Te": [[9.28, 2.32, 6.76], [8.97, 6.75, 7.47], [2.02, 11.82, 5.37], [11.37, 5.32, 7.7], [9.68, 1.79, 13.84], [3.9, 10.02, 8.81], [11.15, 11.13, 10.06], [8.87, 12.62, 4.03], [12.44, 8.59, 12.23], [2.18, 1.18, 3.29], [13.24, 6.23, 5.18], [13.23, 14.03, 12.32], [9.66, 6.36, 11.0], [10.73, 12.87, 12.06]]}}, "density": {"method": "The volume that VASP's r²SCAN+rVV10 gave after the learned potential's quench.", "known_error": "It was about 4% under the measured density in 32 chalcogenide glasses and films.", "g_per_cm3": 2.81}, "thermal_conductivity": {"method": "Calculated by the harmonic theory of Allen and Feldman, in r²SCAN+rVV10 without spin, by our plane-wave PAW DFT code. That relaxed the cell's atoms again at its volume, to 0.003 eV/Å, and found its force constants by perturbation theory, at 300 eV and Γ. They were interpolated to 4×4×4 wavevectors. The long-ranged forces of the Born charges are left out in this cell, where the filled and empty levels at that k-point, which may be a defect's, lie within 0.5 eV, and the levels there are smeared by 0.05 eV. A mode's diffusivity sums its couplings to the others by the heat flux, and we gave that sum's delta function a Gaussian's standard deviation of 0.54 meV, which is four spacings of the lower half of the modes. The modes have Bose–Einstein statistics, and the structure is frozen at every temperature. Anharmonicity, the long free paths of sound waves, any electrons' heat and a film's interfaces are left out.", "known_error": "It usually reads low, and it failed its check on changes. For about 35 chalcogenide glasses and films at room temperature, it gave a median of about 0.75 of the measured value, and 0.6 to 1.15 for eight in ten. Most bulk selenides read about 0.7, as did Ge₂Sb₂Te₅, the best-measured film, while one laboratory's films and two Te-rich glasses mostly read high. It followed the changes among bulk Ge–Ga–Se glasses, but among like tellurides it did worse than assuming none. Other temperatures are unchecked, and many such glasses soften or crystallise below 600 K.", "at_300_k_w_per_m_k": 0.158, "along_x_y_and_z_at_300_k_w_per_m_k": [0.17, 0.154, 0.149], "by_temperature_w_per_m_k": {"100 K": 0.142, "150 K": 0.151, "200 K": 0.155, "250 K": 0.157, "300 K": 0.158, "400 K": 0.159, "500 K": 0.159, "600 K": 0.16}}, "notes_on_the_results": {"remarks": ["One melt gave no relaxation. The relaxation stalled."]}, "run_times": ["r²SCAN+rVV10 relaxation, perturbation theory and Allen–Feldman sums in our DFT code (100 atoms): 546 s on 16 vCPUs (AMD EPYC)."]}